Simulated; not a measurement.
{"formula": "CaCu3S3", "space_group": "R-3", "property": "orbital make-up of the electronic states", "method": {"name": "r²SCAN, with Löwdin's projections of the states", "program": "our DFT code", "known_error": "In our tests on 61 crystals, our DFT code and VASP agreed within 0.05 eV on a centre and 1 point on a share nine times in ten, but another choice of orbitals often changes a share by 10 to 60% of itself, and typically moves a centre by 0.1 eV, or by 0.3 for an early metal's d and 0.7 for a metal's p."}, "notes": ["Our DFT code projects the states on free atoms' orbitals, made orthogonal by Löwdin's method, and our own script averages over energy, so counts and shares are approximate.", "A shell's centre is the mean energy of the middle 80% of its filled states, over all its element's atoms, and its marks are the means around their 10% and 90% points. Its count includes its share of the bonds, so a formally empty shell has one too.", "Energies are from the Fermi level, and states are counted down to −12 eV, or −17 for S 3p. A shell may have gaps between its marks, so its centre is a mean and needn't be a level. Weight in a distant band can pull a mark far out, and the centre too.", "Densities of states are of both spins, and are converged to about 5%, except beside narrow peaks and in dips. Those at the Fermi level are averaged over about 0.1 eV, so beside a steep edge they take in its tail.", "The rest of the states lies in shells that aren't named, such as most elements' outer s, or in no orbital, as between the atoms. Most metals' empty p shells aren't projected on, so their neighbours' counts and shares take in part of that weight.", "The empty d shell of Ca is projected on for the shares, and not for the counts.", "The d shell of Ca is wide enough to take in part of the neighbours' states, so its weight at the Fermi level can be too high."], "structure": {"cell": {"a": 6.604, "c": 19.872}, "sites": [["Ca", "6c", 0, 0, 0.1665], ["Cu", "18f", 0.0005, 0.3347, 0.2893], ["S", "18f", 0.0005, 0.3325, 0.7444]], "relaxed_in": "r²SCAN", "starting_structure": "a calculated one from the Alexandria database"}, "values": {"filled_shells": {"Cu 3d": {"electrons_per_atom": 9.7, "centre_eV": -2.22, "lower_mark_eV": -4.2, "upper_mark_eV": -0.8}, "S 3p": {"electrons_per_atom": 5.1, "centre_eV": -3.73, "lower_mark_eV": -5.6, "upper_mark_eV": -0.5}}, "states_at_the_fermi_level_per_eV_per_atom": 0.6, "mean_states_per_eV_per_atom_in_ranges_from_the_fermi_level": {"−1.5 to 0 eV": 0.98, "−0.3 to 0 eV": 0.93, "0 to 0.3 eV": 0.39, "0 to 1.5 eV": 0.096}, "shares_at_the_fermi_level_percent": {"S 3p": 47, "Cu 3d": 47, "Ca 3d": 3, "the rest": 3}, "states_at_the_fermi_level_per_eV_per_atom_of_its_element": {"Ca 3d": 0.12, "Cu 3d": 0.65, "S 3p": 0.65}}, "ground_state": {"method": "r²SCAN", "program": "our DFT code", "energy_above_hull_meV_per_atom": 33, "magnetic_order": "none"}, "notes_on_the_results": {"notes": ["Within 1.5 eV of the Fermi level the density of states, per eV and atom and averaged over about 0.1 eV, is highest (1.37) at the lower end of that range. Within 1.5 eV of the Fermi level it is lowest (0.000) at the upper end of that range."]}, "run_times": {"this_property": ["Our DFT code, r²SCAN single point with density of states, 2 runs (14 atoms, 7×7×7 k-mesh, 12×12×12 k-mesh for the density of states): 42 to 46 s each on 16 vCPUs (AMD EPYC).", "Of these, the runs added for the analysis of the shells (methods run: r²SCAN) used 12 vCPU-minutes.", "Of these, the runs added for the analysis of the Fermi level (methods run: r²SCAN) used 11 vCPU-minutes.", "A calculation may also rest on runs that weren't added for it."]}}